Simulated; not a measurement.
{"material": "amorphous Hf₀.₅Si₀.₅O₁.₄₅N₀.₃₆ on Si", "family": "amorphous insulators on silicon, germanium and other cubic channels", "design": {"channel": "Si", "host": "Hf", "guest": "Si", "share": 0.5, "nitrogen": 0.2}, "what": "one cell of amorphous Hf₀.₅Si₀.₅O₁.₄₅N₀.₃₆", "formula": "Hf19N14O55Si19", "method": "Quenched from the melt with the learned potential PET-MAD, which also gave the vibrations, and relaxed with its cell in r²SCAN (our DFT code). The gap with vibrations is from one snapshot, so its difference from the gap at rest is noisy. A gap is at Γ. It passes over one filled level for every 20 anions, and up to as many empty ones that are spread over fewer than ten atoms. The optical permittivity is from r²SCAN in VASP.", "check_against_measurements": {"summary": "This method failed its check, against internal photoemission from one group on 12 channels and photoemission from seven groups on silicon. Between channels, a change in the insulator's conduction edge over the channel's valence edge was 0.68 eV off (root mean square), where 0.5 was allowed and predicting no change gives 0.70. A change of insulator was 0.69 eV off for electrons, against 0.64, and 0.87 for holes, against 0.92. Without silica, both were about twice as far off as predicting no change. Against internal photoemission, the conduction edges of insulators other than silica lay 0.5 eV too low on silicon, on average, and 0.5 eV too high on germanium. Barriers for holes were 0.7 eV too high on average, and Al₂O₃'s and HfO₂'s on silicon 0.9 to 2.3 eV too high. Nine of the alloy channels weren't compared, SiGe among them. The channel's gap, which the barrier for electrons subtracts, is unchecked, as are the density, the permittivity and the bonds.", "properties": {}}, "caveats": ["By our own rule, a cell is partly crystallised if its cations' strongest Bragg peak is over half a perfect crystal's. Glassy ones have 0.15 to 0.4 of it, and some lie between.", "The hybrid's gaps of these glasses can miss those of real films by about 2 eV either way. Silica's is 9.9 eV against a measured 8.9 (Afanas'ev and Stesmans, 2000)."], "quench_ps": 13.8, "partly_crystallised": false, "density_g_cm3": 5.867, "optical_permittivity_zz": 3.532, "gap_ev": {"r2scan": 4.315, "hse06": 4.994, "dielectric_dependent_pbe0": 6.053, "dielectric_dependent_pbe0_with_vibrations": 6.028}, "cations": {"Hf": {"anions_around": 6.211, "median_bond_angstrom": 2.121}, "Si": {"anions_around": 4.0, "median_bond_angstrom": 1.661}}, "largest_force_left_ev_angstrom": 0.036, "structure_from_learned_potential": {"lattice_angstrom": [[11.265, 0.0, 0.0], [0.0, 11.265, 0.0], [0.0, 0.0, 11.265]], "sites_fractional": [["O", 0.9858, 0.9218, 0.4597], ["O", 0.3865, 0.715, 0.8373], ["O", 0.2458, 0.5276, 0.8154], ["O", 0.4001, 0.3722, 0.7521], ["N", 0.8515, 0.6608, 0.8655], ["O", 0.6921, 0.664, 0.5553], ["Hf", 0.427, 0.3259, 0.5748], ["Hf", 0.4269, 0.7607, 0.0221], ["Si", 0.3079, 0.9906, 0.3262], ["Hf", 0.2081, 0.3679, 0.7564], ["Hf", 0.0925, 0.8857, 0.3313], ["Hf", 0.7425, 0.6883, 0.0178], ["Si", 0.2076, 0.3635, 0.2668], ["N", 0.2309, 0.311, 0.9399], ["O", 0.8006, 0.8548, 0.0488], ["O", 0.4175, 0.6716, 0.195], ["Hf", 0.2004, 0.584, 0.505], ["O", 0.7571, 0.1806, 0.4044], ["O", 0.9656, 0.903, 0.213], ["Si", 0.0905, 0.6054, 0.2521], ["O", 0.7387, 0.3022, 0.097], ["O", 0.1222, 0.7517, 0.8427], ["Si", 0.683, 0.4012, 0.0006], ["Hf", 0.4508, 0.4936, 0.1393], ["O", 0.527, 0.265, 0.4072], ["O", 0.0959, 0.0353, 0.0203], ["N", 0.3293, 0.0812, 0.022], ["O", 0.1985, 0.721, 0.6183], ["N", 0.202, 0.0058, 0.2167], ["Si", 0.168, 0.8128, 0.7234], ["Si", 0.8341, 0.9366, 0.1612], ["Hf", 0.6052, 0.0969, 0.3614], ["O", 0.9595, 0.5604, 0.2231], ["Si", 0.1055, 0.3435, 0.0134], ["O", 0.5724, 0.5594, 0.7406], ["N", 0.5985, 0.117, 0.1741], ["N", 0.6558, 0.9799, 0.5045], ["O", 0.2213, 0.2679, 0.3743], ["Hf", 0.2476, 0.0652, 0.6304], ["O", 0.3491, 0.6373, 0.4202], ["O", 0.9752, 0.268, 0.0126], ["N", 0.8351, 0.5064, 0.6749], ["Si", 0.6191, 0.8167, 0.2341], ["Si", 0.1395, 0.1568, 0.4267], ["O", 0.3352, 0.3872, 0.2064], ["O", 0.5305, 0.8767, 0.1244], ["O", 0.0307, 0.1365, 0.3371], ["O", 0.72, 0.4066, 0.4367], ["Hf", 0.4411, 0.5254, 0.851], ["O", 0.3897, 0.1571, 0.5898], ["O", 0.7317, 0.3544, 0.8672], ["Hf", 0.8107, 0.7026, 0.6983], ["O", 0.4811, 0.9067, 0.8937], ["O", 0.0966, 0.9348, 0.6716], ["Si", 0.4015, 0.7314, 0.3286], ["N", 0.536, 0.7915, 0.358], ["O", 0.7227, 0.9174, 0.2604], ["O", 0.6717, 0.0928, 0.7209], ["O", 0.2861, 0.905, 0.7493], ["N", 0.1054, 0.3221, 0.1658], ["O", 0.8867, 0.335, 0.2928], ["Hf", 0.6621, 0.4909, 0.6099], ["N", 0.2163, 0.0216, 0.4437], ["O", 0.7119, 0.8558, 0.6906], ["O", 0.2705, 0.8501, 0.0339], ["O", 0.5156, 0.4705, 0.4875], ["O", 0.8723, 0.0116, 0.6395], ["Hf", 0.0242, 0.1324, 0.1525], ["Si", 0.3114, 0.1838, 0.9137], ["Si", 0.8263, 0.3019, 0.4159], ["Si", 0.7205, 0.1562, 0.0963], ["N", 0.8466, 0.0851, 0.1335], ["O", 0.5779, 0.4515, 0.2534], ["Hf", 0.5939, 0.8142, 0.5304], ["Si", 0.2229, 0.9846, 0.0678], ["O", 0.1029, 0.7038, 0.3589], ["Hf", 0.5112, 0.0456, 0.0286], ["O", 0.2682, 0.4279, 0.5778], ["Hf", 0.9133, 0.4117, 0.1419], ["O", 0.5748, 0.6717, 0.9684], ["O", 0.4699, 0.8366, 0.6491], ["O", 0.681, 0.6982, 0.1873], ["Hf", 0.169, 0.623, 0.9563], ["O", 0.9479, 0.7793, 0.6347], ["O", 0.3473, 0.5845, 0.0082], ["Hf", 0.6122, 0.227, 0.8053], ["O", 0.1516, 0.6518, 0.1328], ["N", 0.0474, 0.4819, 0.9723], ["O", 0.0373, 0.5225, 0.536], ["O", 0.0267, 0.3919, 0.7316], ["O", 0.9098, 0.3224, 0.531], ["O", 0.4583, 0.1826, 0.8853], ["O", 0.3043, 0.8413, 0.3261], ["Si", 0.5833, 0.3963, 0.3818], ["O", 0.2459, 0.1653, 0.782], ["O", 0.1667, 0.4957, 0.3223], ["O", 0.4375, 0.0401, 0.335], ["Si", 0.9697, 0.9161, 0.5985], ["Si", 0.7278, 0.9936, 0.6353], ["Hf", 0.8876, 0.4868, 0.8645], ["N", 0.7891, 0.5044, 0.031], ["N", 0.5358, 0.4259, 0.9894], ["O", 0.5977, 0.3216, 0.6503], ["Si", 0.4177, 0.8431, 0.7798], ["O", 0.6677, 0.1276, 0.9593], ["O", 0.128, 0.1839, 0.57], ["Si", 0.9539, 0.4355, 0.6104]]}, "structure_after_r2scan": {"lattice_angstrom": [[11.279, 0.277, -0.184], [0.277, 11.079, -0.074], [-0.184, -0.074, 11.338]], "sites_fractional": [["O", 0.9882, 0.9323, 0.4623], ["O", 0.3837, 0.7125, 0.8346], ["O", 0.2463, 0.5208, 0.816], ["O", 0.4138, 0.3572, 0.7551], ["N", 0.844, 0.6591, 0.8625], ["O", 0.6866, 0.6639, 0.5632], ["Hf", 0.4348, 0.323, 0.5705], ["Hf", 0.4264, 0.7581, 0.0255], ["Si", 0.3093, 0.9929, 0.322], ["Hf", 0.2138, 0.3589, 0.7499], ["Hf", 0.0953, 0.8925, 0.3368], ["Hf", 0.7387, 0.6906, 0.0129], ["Si", 0.2106, 0.3611, 0.2642], ["N", 0.2252, 0.3094, 0.9387], ["O", 0.7954, 0.857, 0.0525], ["O", 0.4212, 0.6637, 0.196], ["Hf", 0.2023, 0.5871, 0.5036], ["O", 0.7617, 0.176, 0.398], ["O", 0.9659, 0.8971, 0.2179], ["Si", 0.0921, 0.6098, 0.2508], ["O", 0.739, 0.3058, 0.0975], ["O", 0.1184, 0.7547, 0.8386], ["Si", 0.6852, 0.4021, 0.9959], ["Hf", 0.4469, 0.4826, 0.1357], ["O", 0.5288, 0.2645, 0.4058], ["O", 0.0902, 0.0381, 0.0181], ["N", 0.3258, 0.0729, 0.0242], ["O", 0.1999, 0.7258, 0.6183], ["N", 0.1967, 0.0103, 0.215], ["Si", 0.165, 0.8178, 0.7247], ["Si", 0.833, 0.9368, 0.1659], ["Hf", 0.6088, 0.0944, 0.3568], ["O", 0.9611, 0.5667, 0.2235], ["Si", 0.1011, 0.3469, 0.0108], ["O", 0.5648, 0.5537, 0.7392], ["N", 0.6, 0.1201, 0.1724], ["N", 0.649, 0.9828, 0.507], ["O", 0.227, 0.2685, 0.3742], ["Hf", 0.258, 0.0614, 0.6296], ["O", 0.3505, 0.6403, 0.4221], ["O", 0.969, 0.279, 0.0099], ["N", 0.8399, 0.5027, 0.6723], ["Si", 0.6227, 0.8128, 0.2375], ["Si", 0.1455, 0.1632, 0.4287], ["O", 0.3356, 0.3787, 0.2034], ["O", 0.5293, 0.8737, 0.1283], ["O", 0.0346, 0.1422, 0.3394], ["O", 0.721, 0.4035, 0.4387], ["Hf", 0.4389, 0.5232, 0.8483], ["O", 0.3948, 0.1544, 0.594], ["O", 0.7291, 0.353, 0.8633], ["Hf", 0.8165, 0.7039, 0.6937], ["O", 0.4812, 0.9012, 0.8978], ["O", 0.0931, 0.9437, 0.6721], ["Si", 0.4063, 0.7267, 0.3285], ["N", 0.5407, 0.7863, 0.3584], ["O", 0.7229, 0.9174, 0.2646], ["O", 0.6556, 0.0948, 0.728], ["O", 0.2818, 0.9067, 0.7554], ["N", 0.1052, 0.3222, 0.1634], ["O", 0.8843, 0.3351, 0.2903], ["Hf", 0.6624, 0.4882, 0.6139], ["N", 0.2237, 0.0229, 0.443], ["O", 0.7101, 0.8592, 0.6912], ["O", 0.2636, 0.8434, 0.032], ["O", 0.5164, 0.4727, 0.4874], ["O", 0.8625, 0.0196, 0.6409], ["Hf", 0.024, 0.1349, 0.1538], ["Si", 0.306, 0.1777, 0.9183], ["Si", 0.8302, 0.2973, 0.4122], ["Si", 0.7179, 0.1596, 0.0966], ["N", 0.8469, 0.0859, 0.1373], ["O", 0.5752, 0.4479, 0.2541], ["Hf", 0.5878, 0.8183, 0.5341], ["Si", 0.2184, 0.9825, 0.0674], ["O", 0.1049, 0.7076, 0.3607], ["Hf", 0.512, 0.0455, 0.0287], ["O", 0.2784, 0.4312, 0.5805], ["Hf", 0.911, 0.4167, 0.1452], ["O", 0.5718, 0.6654, 0.9666], ["O", 0.4644, 0.8461, 0.6522], ["O", 0.689, 0.6944, 0.1857], ["Hf", 0.1675, 0.6249, 0.9552], ["O", 0.9474, 0.7859, 0.6327], ["O", 0.3472, 0.5843, 0.0068], ["Hf", 0.5941, 0.2368, 0.8103], ["O", 0.1517, 0.6513, 0.1334], ["N", 0.0469, 0.4896, 0.9696], ["O", 0.0443, 0.5211, 0.5405], ["O", 0.0346, 0.3851, 0.7294], ["O", 0.9204, 0.3194, 0.5238], ["O", 0.4516, 0.1764, 0.8964], ["O", 0.3074, 0.8414, 0.3191], ["Si", 0.584, 0.3961, 0.3832], ["O", 0.2485, 0.1615, 0.7813], ["O", 0.1707, 0.4963, 0.3217], ["O", 0.4379, 0.0417, 0.3273], ["Si", 0.9656, 0.9249, 0.5987], ["Si", 0.7193, 0.9996, 0.6401], ["Hf", 0.8871, 0.4815, 0.8629], ["N", 0.7882, 0.5057, 0.0266], ["N", 0.5354, 0.4181, 0.9849], ["O", 0.6031, 0.3183, 0.6467], ["Si", 0.4161, 0.8411, 0.7826], ["O", 0.6627, 0.132, 0.9608], ["O", 0.1399, 0.1933, 0.5711], ["Si", 0.9607, 0.4326, 0.6079]]}, "run_times": ["r²SCAN and HSE06 on the channel's crystal in our DFT code (8 atoms): 26 s on 16 vCPUs (Intel Xeon).", "melt, quench and vibrations of the glass with PET-MAD, 6 runs (107 atoms): 2,197 to 2,683 s each on 4 vCPUs (AMD EPYC).", "r²SCAN relaxation of the glass in our DFT code, 6 runs (107 atoms): 166 to 1,080 s each on 16 vCPUs (AMD EPYC, Intel Xeon).", "levels of the glass in our DFT code, once with HSE06 and twice with dielectric-dependent PBE0, 6 runs (107 atoms): 377 to 903 s each on 16 vCPUs (AMD EPYC, Intel Xeon).", "melt and quench of the insulator on the channel with PET-MAD, 10 runs (221 atoms): 871 to 4,599 s each on 16 vCPUs (AMD EPYC).", "r²SCAN relaxation of the stack in our DFT code, 10 runs (221 atoms): 162 to 414 s each on 16 vCPUs (AMD EPYC, Intel Xeon)."]}